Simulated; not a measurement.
{"material": "amorphous Si₀.₇Er₀.₃O₁.₈₅ on 4H-SiC", "family": "amorphous insulators on GaN and silicon carbide", "design": {"channel": "4H-SiC", "host": "Si", "guest": "Er", "share": 0.3, "nitrogen": 0}, "what": "one cell of amorphous Si₀.₇Er₀.₃O₁.₈₅", "formula": "Er12O74Si28", "method": "Quenched from the melt with the learned potential PET-MAD, which also gave the vibrations, and relaxed with its cell in r²SCAN (our DFT code). The gap with vibrations is from one snapshot, so its difference from the gap at rest is noisy. A gap is at Γ. It passes over one filled level for every 20 anions, and up to as many empty ones that are spread over fewer than ten atoms. The optical permittivity is from r²SCAN in VASP.", "check_against_measurements": {"summary": "Barriers for holes were compared with 18 photoemission values from three groups, mostly of simple oxides on GaN. A change of insulator within one group's values was 0.63 eV off, against 1.03 eV for predicting no change, but among the metal oxides alone it was hardly better than predicting no change. Barriers for electrons failed the same check (1.6 eV off, no better than no change), and oxynitrides, the interface's own dipole and the other properties are unchecked.", "properties": {"barrier for holes": {"bar": "missed, with an error in a change of 0.63 eV, where 0.5 was allowed and predicting no change gives 1.03", "least_change_taken_as_resolved": "0.65 eV"}}, "failed": {"barrier for electrons": "an error in a change of 1.63 eV, against a bar of 0.50 and 1.60 for predicting no change"}}, "known_limit": "Against 12 measured cases on GaN and SiC, ten of this method's conduction edges were within about 0.8 eV, as often high as low. MgO's was about 3 eV too low, and that of an oxide of Al and Ti 1.5 eV too high. So a change in the barrier for electrons between insulators was no better than predicting none. Where our DFT code holds a lanthanide's 4f shell in the core, it uses pslibrary's PAW files with an added f projector. That projector was set by agreement with VASP, so a repeat in VASP isn't wholly independent.", "caveats": ["The learned potential treated Er as Y. DFT has Er with its 4f shell in the core, so the edges leave out any 4f levels.", "By our own rule, a cell is partly crystallised if its cations' strongest Bragg peak is over half a perfect crystal's. Glassy ones have 0.15 to 0.4 of it, and some lie between.", "The hybrid's gaps of these glasses can miss those of real films by about 2 eV either way. Silica's is 9.9 eV against a measured 8.9 (Afanas'ev and Stesmans, 2000), and MgO's barriers on GaN are 2.3 eV for holes and 0.1 for electrons, against a measured 1.2 and 2.8 (Supardan and colleagues, 2019)."], "quench_ps": 13.8, "partly_crystallised": false, "density_g_cm3": 3.903, "optical_permittivity_zz": 2.524, "gap_ev": {"r2scan": 4.837, "hse06": 5.91, "dielectric_dependent_pbe0": 8.078, "dielectric_dependent_pbe0_with_vibrations": 7.941}, "cations": {"Er": {"anions_around": 6.167, "median_bond_angstrom": 2.282}, "Si": {"anions_around": 4.0, "median_bond_angstrom": 1.623}}, "largest_force_left_ev_angstrom": 0.033, "structure_from_learned_potential": {"lattice_angstrom": [[11.876, 0.0, 0.0], [0.0, 11.876, 0.0], [0.0, 0.0, 11.876]], "sites_fractional": [["O", 0.8859, 0.1278, 0.9386], ["Er", 0.6455, 0.8579, 0.7986], ["O", 0.2905, 0.9949, 0.4604], ["O", 0.969, 0.3022, 0.327], ["Si", 0.9392, 0.4186, 0.2721], ["O", 0.4168, 0.1859, 0.4482], ["Si", 0.8572, 0.8143, 0.2647], ["O", 0.8771, 0.68, 0.2566], ["Si", 0.0707, 0.4136, 0.0668], ["O", 0.2398, 0.4407, 0.6216], ["O", 0.0036, 0.0796, 0.1181], ["Si", 0.5422, 0.4848, 0.9557], ["O", 0.9631, 0.8859, 0.2259], ["Si", 0.2766, 0.2833, 0.1245], ["O", 0.4446, 0.5808, 0.9488], ["O", 0.5604, 0.7087, 0.6707], ["Si", 0.1539, 0.655, 0.0447], ["Si", 0.332, 0.6255, 0.8889], ["O", 0.2466, 0.5262, 0.8477], ["Si", 0.0677, 0.7593, 0.5789], ["O", 0.7842, 0.9693, 0.5777], ["O", 0.2738, 0.1927, 0.7899], ["O", 0.3568, 0.3932, 0.1297], ["O", 0.5286, 0.3486, 0.2734], ["O", 0.1431, 0.3173, 0.1378], ["Si", 0.0474, 0.9928, 0.2134], ["O", 0.0376, 0.3921, 0.9364], ["O", 0.5598, 0.1948, 0.7674], ["Si", 0.7613, 0.6184, 0.9507], ["O", 0.4891, 0.0611, 0.0776], ["O", 0.1469, 0.2667, 0.5147], ["Si", 0.6483, 0.6618, 0.5669], ["O", 0.9282, 0.0949, 0.7049], ["O", 0.0617, 0.6666, 0.9465], ["O", 0.66, 0.5376, 0.9028], ["O", 0.759, 0.2769, 0.7871], ["O", 0.9596, 0.8436, 0.5694], ["Er", 0.4881, 0.7368, 0.2912], ["Si", 0.8303, 0.8517, 0.5252], ["O", 0.0262, 0.5154, 0.318], ["O", 0.1877, 0.8219, 0.5614], ["Si", 0.8289, 0.0075, 0.7035], ["Si", 0.455, 0.2984, 0.5171], ["O", 0.039, 0.4659, 0.5351], ["Er", 0.9485, 0.239, 0.8156], ["Er", 0.4242, 0.0722, 0.7586], ["Si", 0.4701, 0.4412, 0.1906], ["O", 0.4956, 0.9247, 0.8536], ["O", 0.5808, 0.6658, 0.4508], ["O", 0.6776, 0.9567, 0.0096], ["O", 0.0605, 0.7002, 0.7039], ["Er", 0.3408, 0.3681, 0.7902], ["O", 0.4638, 0.0176, 0.5955], ["O", 0.4, 0.4182, 0.4666], ["Si", 0.2649, 0.8583, 0.4507], ["Er", 0.0585, 0.5324, 0.812], ["O", 0.6629, 0.1211, 0.1817], ["O", 0.6584, 0.6186, 0.2577], ["O", 0.6561, 0.1663, 0.9609], ["Er", 0.6075, 0.3788, 0.7005], ["Er", 0.4987, 0.1545, 0.2549], ["O", 0.5458, 0.8061, 0.11], ["Si", 0.0801, 0.5503, 0.435], ["Si", 0.233, 0.1404, 0.9098], ["O", 0.9554, 0.424, 0.1361], ["O", 0.0448, 0.6732, 0.4758], ["O", 0.7916, 0.5837, 0.078], ["O", 0.6758, 0.5295, 0.5851], ["O", 0.3433, 0.8184, 0.1849], ["O", 0.7129, 0.0496, 0.7709], ["O", 0.753, 0.7498, 0.5801], ["O", 0.4519, 0.5516, 0.2685], ["Si", 0.2118, 0.8269, 0.2148], ["Er", 0.9687, 0.7934, 0.8461], ["O", 0.2712, 0.7036, 0.9833], ["O", 0.1401, 0.7246, 0.1582], ["O", 0.1545, 0.5223, 0.0753], ["O", 0.217, 0.5391, 0.4251], ["O", 0.5885, 0.3279, 0.5138], ["Si", 0.3087, 0.5063, 0.5191], ["O", 0.1798, 0.8303, 0.3462], ["Er", 0.4019, 0.9095, 0.0239], ["Er", 0.6048, 0.4847, 0.3911], ["O", 0.5071, 0.3787, 0.8805], ["Si", 0.7813, 0.5906, 0.2152], ["O", 0.8092, 0.4705, 0.2837], ["Si", 0.6273, 0.0788, 0.0607], ["O", 0.0067, 0.931, 0.9483], ["O", 0.2961, 0.0217, 0.9172], ["O", 0.3703, 0.7004, 0.7802], ["O", 0.4943, 0.0079, 0.362], ["Si", 0.4209, 0.041, 0.4701], ["O", 0.1662, 0.9439, 0.1597], ["O", 0.3799, 0.7943, 0.4267], ["Si", 0.6785, 0.1728, 0.8281], ["O", 0.5598, 0.461, 0.0874], ["O", 0.7075, 0.752, 0.9606], ["O", 0.2862, 0.2359, 0.996], ["O", 0.365, 0.6193, 0.5694], ["Si", 0.671, 0.835, 0.0721], ["O", 0.0965, 0.1366, 0.9199], ["O", 0.8327, 0.8854, 0.7694], ["Er", 0.1282, 0.2173, 0.3404], ["O", 0.8618, 0.6282, 0.8613], ["O", 0.7555, 0.8359, 0.1759], ["Si", 0.4406, 0.6351, 0.6821], ["O", 0.0652, 0.0564, 0.3289], ["O", 0.469, 0.508, 0.7166], ["O", 0.3019, 0.1999, 0.227], ["Si", 0.992, 0.0597, 0.9836], ["O", 0.4223, 0.2926, 0.6474], ["O", 0.0648, 0.3594, 0.7182], ["Si", 0.1181, 0.3694, 0.5931], ["O", 0.8176, 0.8479, 0.3908]]}, "structure_after_r2scan": {"lattice_angstrom": [[12.491, -0.248, -0.012], [-0.248, 11.135, 0.065], [-0.012, 0.065, 12.172]], "sites_fractional": [["O", 0.9295, 0.1527, 0.9205], ["Er", 0.6895, 0.885, 0.8856], ["O", 0.2582, 0.9991, 0.4353], ["O", 0.0676, 0.3076, 0.2923], ["Si", 0.001, 0.4146, 0.2465], ["O", 0.3841, 0.1787, 0.4445], ["Si", 0.861, 0.8124, 0.2877], ["O", 0.8653, 0.6692, 0.2923], ["Si", 0.0868, 0.41, 0.0288], ["O", 0.2099, 0.4514, 0.6204], ["O", 0.9942, 0.0745, 0.1051], ["Si", 0.5546, 0.4957, 0.9722], ["O", 0.9556, 0.8728, 0.215], ["Si", 0.2804, 0.2801, 0.1052], ["O", 0.4732, 0.6055, 0.9442], ["O", 0.5556, 0.7215, 0.6464], ["Si", 0.1698, 0.667, 0.0079], ["Si", 0.3603, 0.6223, 0.8836], ["O", 0.2907, 0.5015, 0.8476], ["Si", 0.0462, 0.7466, 0.5749], ["O", 0.7814, 0.9761, 0.5841], ["O", 0.3007, 0.1538, 0.794], ["O", 0.3483, 0.4078, 0.1193], ["O", 0.4885, 0.3521, 0.2745], ["O", 0.1581, 0.3023, 0.0734], ["Si", 0.0337, 0.9947, 0.2073], ["O", 0.0425, 0.4023, 0.9036], ["O", 0.531, 0.1851, 0.7793], ["Si", 0.765, 0.6298, 0.9984], ["O", 0.4867, 0.0586, 0.0829], ["O", 0.1462, 0.2425, 0.5261], ["Si", 0.6342, 0.6782, 0.5468], ["O", 0.8927, 0.1363, 0.6969], ["O", 0.0968, 0.6774, 0.8994], ["O", 0.6751, 0.5438, 0.9386], ["O", 0.7233, 0.2977, 0.7798], ["O", 0.9454, 0.8316, 0.6021], ["Er", 0.4558, 0.7737, 0.3165], ["Si", 0.8328, 0.8567, 0.536], ["O", 0.0633, 0.5403, 0.2886], ["O", 0.1538, 0.827, 0.5466], ["Si", 0.8116, 0.0254, 0.7067], ["Si", 0.4224, 0.2972, 0.5144], ["O", 0.0412, 0.4424, 0.4899], ["Er", 0.913, 0.2814, 0.8038], ["Er", 0.4274, 0.02, 0.7644], ["Si", 0.4518, 0.4573, 0.1904], ["O", 0.5245, 0.9064, 0.8768], ["O", 0.5749, 0.6954, 0.43], ["O", 0.6813, 0.9699, 0.0566], ["O", 0.0567, 0.672, 0.6888], ["Er", 0.3834, 0.3312, 0.8171], ["O", 0.4193, 0.0029, 0.5915], ["O", 0.3548, 0.4084, 0.4612], ["Si", 0.2294, 0.8513, 0.4391], ["Er", 0.1227, 0.5207, 0.7814], ["O", 0.6345, 0.1621, 0.1882], ["O", 0.691, 0.527, 0.2874], ["O", 0.6526, 0.1677, 0.9617], ["Er", 0.5958, 0.3812, 0.6651], ["Er", 0.4741, 0.1558, 0.2543], ["O", 0.544, 0.8227, 0.1601], ["Si", 0.0824, 0.5579, 0.4169], ["Si", 0.2597, 0.1088, 0.9152], ["O", 0.9905, 0.4203, 0.1131], ["O", 0.0188, 0.6681, 0.4677], ["O", 0.8103, 0.5705, 0.1078], ["O", 0.6447, 0.5332, 0.5601], ["O", 0.3316, 0.8334, 0.1858], ["O", 0.7005, 0.0601, 0.7785], ["O", 0.7501, 0.7443, 0.5608], ["O", 0.4444, 0.5752, 0.2682], ["Si", 0.203, 0.8331, 0.2004], ["Er", 0.967, 0.7877, 0.8262], ["O", 0.2956, 0.7067, 0.9689], ["O", 0.145, 0.7395, 0.1159], ["O", 0.1687, 0.5266, 0.0381], ["O", 0.2117, 0.577, 0.4397], ["O", 0.5501, 0.3258, 0.4969], ["Si", 0.2897, 0.5114, 0.5241], ["O", 0.1682, 0.8058, 0.3277], ["Er", 0.4209, 0.8834, 0.0302], ["Er", 0.5662, 0.4922, 0.3887], ["O", 0.5208, 0.3758, 0.9097], ["Si", 0.8084, 0.5469, 0.2422], ["O", 0.8768, 0.433, 0.2804], ["Si", 0.6145, 0.0987, 0.0745], ["O", 0.9995, 0.9248, 0.9333], ["O", 0.3173, 0.9818, 0.9247], ["O", 0.3823, 0.7023, 0.7717], ["O", 0.4636, 0.9931, 0.3635], ["Si", 0.3879, 0.0269, 0.4667], ["O", 0.1557, 0.9611, 0.1682], ["O", 0.3451, 0.7983, 0.4443], ["Si", 0.651, 0.1851, 0.8301], ["O", 0.5484, 0.4829, 0.1032], ["O", 0.6994, 0.7536, 0.0324], ["O", 0.3214, 0.2184, 0.989], ["O", 0.3767, 0.6034, 0.5764], ["Si", 0.6672, 0.8444, 0.132], ["O", 0.1346, 0.1071, 0.936], ["O", 0.83, 0.9036, 0.7796], ["Er", 0.1663, 0.1798, 0.3607], ["O", 0.8437, 0.6835, 0.9053], ["O", 0.7453, 0.8446, 0.2338], ["Si", 0.4534, 0.6338, 0.6808], ["O", 0.0453, 0.0551, 0.3239], ["O", 0.4914, 0.5084, 0.7313], ["O", 0.2982, 0.1967, 0.2125], ["Si", 0.0118, 0.0617, 0.9731], ["O", 0.4132, 0.3038, 0.6447], ["O", 0.0367, 0.3645, 0.6929], ["Si", 0.1018, 0.3587, 0.5783], ["O", 0.859, 0.8699, 0.4085]]}, "run_times": ["r²SCAN and HSE06 on the channel's crystal in our DFT code (8 atoms): 8 s on 16 vCPUs (Intel Xeon).", "melt, quench and vibrations of the glass with PET-MAD, 6 runs (114 atoms): 875 to 1,836 s each on 4 vCPUs (AMD EPYC, Intel Xeon).", "r²SCAN relaxation of the glass in our DFT code, 6 runs (114 atoms): 257 to 778 s each on 16 vCPUs (AMD EPYC, Intel Xeon).", "levels of the glass in our DFT code, once with HSE06 and twice with dielectric-dependent PBE0, 6 runs (114 atoms): 274 to 565 s each on 16 vCPUs (AMD EPYC).", "melt and quench of the insulator on the channel with PET-MAD, 10 runs (277 atoms): 993 to 1,587 s each on 16 vCPUs (AMD EPYC).", "r²SCAN relaxation of the stack in our DFT code, 10 runs (373 atoms): 217 to 837 s each on 16 vCPUs (AMD EPYC, Intel Xeon)."]}